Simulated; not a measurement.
{"formula": "K2ZnCl4", "space_group": "Pnma", "property": "electronic permittivity and Born charges", "method": {"name": "HSE06 perturbation theory, with the ions held, on the structure from r²SCAN+rVV10", "program": "dft", "known_error": "In our tests of HSE06 on 19 crystals without moments, the electronic permittivity was typically 2% from the measured one, and at worst 35% too low."}, "notes": ["The indices and the reflectance, at normal incidence, hold well below the gap and above the vibrations, and the polarisability is by Clausius and Mossotti's relation. A single permittivity is a mean over directions, and the single index and the reflectance follow from the mean electronic permittivity. The principal indices are listed lowest first, and the birefringence is their spread.", "Tensors have x along a and y in the plane of a and b, and a Born tensor is that of the atom at its site's listed position, with a row for each direction of the field. An element's sites are numbered in the structure's order.", "The remaining notes are on the crystal's structure and ground state.", "A real form can lie above another if it is made at high pressure or temperature. DFT can also misrank two forms, as r²SCAN puts rutile above anatase, and hcp Co above bcc.", "The gap of a halide in r²SCAN+rVV10 is typically 25 to 35% too narrow, by our tests."], "caution": "Some of these results are doubtful; see the notes after them.", "values": {"electronic_permittivity": 2.48, "refractive_index": 1.58, "principal_refractive_indices": [1.562, 1.578, 1.589], "birefringence": 0.026, "reflectance_below_the_gap": 0.05, "electronic_polarisability_Å3_per_formula_unit": 15.2, "electronic_permittivity_tensor": [[2.52, 0, 0], [0, 2.49, 0], [0, 0, 2.44]], "born_charges_e": [{"site": "K1", "mean": 1.23, "tensor": [[1.24, 0, 0], [0, 1.15, 0], [-0.02, 0, 1.3]]}, {"site": "K2", "mean": 1.22, "tensor": [[1.36, 0, -0.03], [0, 1.2, 0], [-0.02, 0, 1.1]]}, {"site": "Zn", "mean": 1.81, "tensor": [[1.9, 0, -0.01], [0, 1.84, 0], [-0.01, 0, 1.68]]}, {"site": "Cl1", "mean": -1.04, "tensor": [[-1.55, 0, -0.02], [0, -0.79, 0], [-0.01, 0, -0.79]]}, {"site": "Cl2", "mean": -1.08, "tensor": [[-0.99, 0, -0.2], [0, -0.84, 0], [-0.2, 0, -1.41]]}, {"site": "Cl3", "mean": -1.07, "tensor": [[-0.98, 0.14, 0.11], [0.21, -1.28, -0.28], [0.09, -0.26, -0.94]]}]}, "structure": {"cell": {"a": 8.831, "b": 7.013, "c": 12.403}, "sites": [["K", "4c", 0.0192, 0.25, 0.1785], ["K", "4c", 0.3845, 0.25, 0.9303], ["Zn", "4c", 0.2838, 0.25, 0.5747], ["Cl", "4c", 0.0362, 0.25, 0.9204], ["Cl", "4c", 0.1861, 0.25, 0.4052], ["Cl", "8d", 0.1775, 0.5062, 0.6538]], "relaxed_in": "r²SCAN+rVV10", "starting_structure": "a calculated one from the Materials Project"}, "ground_state": {"method": "r²SCAN+rVV10", "program": "dft", "energy_above_hull_meV_per_atom": 8, "magnetic_order": "none"}, "notes_on_the_results": {"notes": ["The structure's stability wasn't tested in HSE06. In r²SCAN+rVV10 a vibration at Γ is imaginary, at 35i cm⁻¹.", "The remaining notes are on the crystal's structure and ground state.", "The crystal lies 8 meV per atom above another structure of this formula, in space group Pna2_1."]}, "run_times": {"this_property": ["HSE06 single point (28 atoms, 4 k-points): 25 s on 16 vCPUs (Intel Xeon).", "HSE06 DFPT permittivity and Born charges with their ground state (28 atoms, 4 k-points, further k-points of its own for the field's response): 3.4 min on 32 vCPUs (Intel Xeon).", "Together these used 1.9 vCPU-hours."]}}